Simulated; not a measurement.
{"formula": "KTlMnF6", "space_group": "P-31c", "property": "refractive index and optical absorption", "method": {"name": "r²SCAN+U by independent particles, moved to HSE06's gap, without excitons, local fields, phonons or spin–orbit coupling", "program": "dft", "known_error": "We have no test on magnets, and in our tests on 54 other crystals with direct gaps over 1.2 eV, it missed the refractive index measured below the gap by 3% on average."}, "notes": ["In a magnet one shift for all transitions is crude, and those within an ion's own shell, which colour many such crystals, are missing. If p, d or f levels of Tl form a band edge, spin–orbit coupling mixes them, which can brighten a weak or forbidden transition, though not one that parity forbids, and can shrink the spread between polarisations.", "The onsets share the error of HSE06's gap. In our tests on 44 magnetic insulators of 3d metals, HSE06 missed the measured gap, mostly an edge of absorption, by 0.7 eV on average, and was usually too wide.", "The remaining notes are on the crystal's structure and ground state.", "In our tests on five chlorides and bromides, the gap in r²SCAN with a U was up to 1.5 eV too narrow. We have tested no fluoride, whose gap may be several eV too narrow.", "r²SCAN+U can choose the wrong magnetic order, or give one to a crystal that really has none."], "caution": "Some of these results are doubtful; see the notes after them.", "structure": {"cell": {"a": 5.791, "c": 10.893}, "sites": [["K", "2b", 0, 0, 0], ["Tl", "2c", "1/3", "2/3", 0.25], ["Mn", "2d", "2/3", "1/3", 0.25], ["F", "12i", 0.0069, 0.3748, 0.6459]], "relaxed_in": "r²SCAN+U (U = 1.7 eV on Mn)", "starting_structure": "a guess, made by putting other elements into a known structure and scaling its cell"}, "values": {"refractive_index_at_long_wavelengths": 1.48, "electronic_permittivity": 2.19, "refractive_index_at_589_nm": 1.5, "refractive_index_at_589_nm_by_polarisation": {"across c": 1.52, "along c": 1.46}, "birefringence_at_long_wavelengths": 0.049, "birefringence_at_589_nm": 0.059, "abbe_number": null, "onset_of_direct_absorption_at_1_per_μm_eV": 3.19, "onset_above_band_gap_eV": 0.48, "onset_of_direct_absorption_at_10_per_μm_eV": 6.31, "direct_absorption_at_589_nm_per_μm": 0, "efficiency_of_an_ideal_solar_cell_0.5_μm_thick_by_direct_absorption_percent": 3.6}, "ground_state": {"method": "r²SCAN+U", "program": "dft", "energy_above_hull_meV_per_atom": 103, "magnetic_order": "ferromagnetic", "kind_of_order_is_decided_in_this_method": false}, "notes_on_the_results": {"notes": ["Every transition is moved up by 1.13 eV, which makes the least direct gap 2.73 eV, as in HSE06. That is also its band gap, to within 0.02 eV.", "The transition across r²SCAN+U's least direct gap, at Γ, is weak: its Kane energy 2|p|²/m is 0.03 eV, as a mean over polarisations (0.04 across c and 0.00 along c). That is summed over the 4 transitions within about 0.03 eV of the lowest. No transition at that point up to 3.0 eV higher has a mean Kane energy of 1 eV.", "Direct absorption that is under 1 per μm, but can still matter in a thick piece, begins at the least direct gap of 2.73 eV.", "Some polarisation reaches 1 per μm at 3.08 eV, but from 5.10 to 5.96 eV none does, and only at 5.97 eV do they all. By axis, it is first reached at 3.08 eV across c and 5.97 eV along c. In between, the strongest absorption falls back to 0.00 per μm, at 5.23 eV.", "Up to 10 eV, the mean ε₂, smoothed by 0.1 eV, has peaks of 0.23 at 3.6 eV, 0.29 at 4.9 eV, 1.8 at 7.0 eV and 2.1 at 8.3 eV.", "The mean index rises by 0.0187 from 656 to 486 nm, for an Abbe number of 26.8, which doesn't count, since the crystal absorbs at or near those wavelengths.", "Sunlight (AM1.5G) offers 3.9 mA/cm² above the band gap of 2.71 eV, of which a film 500 nm thick on a mirror, with no reflection at its front, absorbs 1.6. With only the radiative loss of a perfect absorber with that gap, a film's efficiency would be 3.6%.", "A weaker band lies below the main absorption, and the onset at 1 per μm may be either's.", "The remaining notes are on the crystal's structure and ground state.", "The magnetic order is undecided, since the lowest states are too close to rank with confidence."]}, "run_times": {"this_property": ["HSE06 single point with band energies (18 atoms, 32 k-points, bands at 1 k-point, spin-polarised): 64 s on 16 vCPUs (Intel Xeon).", "r²SCAN+U single point with independent-particle optics (18 atoms, 150 k-points, 75-point k-mesh for the optics, 158 bands, k·p interpolation between the k-points, spin-polarised): 40 s on 16 vCPUs (Intel Xeon).", "r²SCAN+U single point with independent-particle optics (18 atoms, 150 k-points, 1 k-point for the optics, 38 empty bands, spin-polarised): 29 s on 16 vCPUs (Intel Xeon).", "Together these used 35 vCPU-minutes."]}}